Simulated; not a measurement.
{"formula": "CrFeNi", "space_group": "I4mm", "property": "optical response and colour of a metal", "method": {"name": "r²SCAN", "program": "dft", "known_error": "In our tests on 21 metals, its reflectance near 633 nm missed the measured one by 4 percentage points in the median, but by 19 to 28 in copper, TiN and AuAl₂, and in an earlier test by 38 in VN."}, "notes": ["The spectrum is that of independent particles, without local fields or spin–orbit coupling. The free electrons' damping isn't calculated, but taken as 0.1 eV. The transitions between bands are smeared by 0.1 eV, and their lifetimes, which would smooth peaks and dips, are left out.", "A reflectance is a flat surface's at normal incidence, and the colour is that of its mirror reflection in daylight. They and ε are means over polarisations. The film is free-standing and has that mean ε, and the sunlight is AM1.5G. The sphere is far smaller than the wavelength, and a value for a range is a mean over photon energy. The dip is the lowest clear local minimum from 390 to 750 nm, and its place is only rough.", "These are the figures of the magnetic order that is given, and can change much with that order. The plasma energy and colour can be far off if the moments are false.", "The lowest plasmon is taken as the first energy at which ε₁ rises through zero with an ε₂ under 2, or under 5 if that zero is sharp. The strongest peak of energy loss can lie far higher. Over 8 eV ε₁ often grazes zero, so the plasmon can be many eV wide, and another zero could have counted. Its energy hasn't been tested against measurement.", "The remaining notes are on the crystal's structure and ground state.", "r²SCAN puts the magnetic metals Cr, Fe and Co too low in energy beside many of their compounds, so one that has been made can seem unstable, most of all where that element is among its competing phases.", "r²SCAN can give a metal moments that are too large, or that the real one lacks, and can choose the wrong order."], "caution": "The crystal's structure or ground state is in some doubt; see the notes after the results.", "values": {"unscreened_plasma_energy_of_free_electrons_eV": 2.13, "least_unscreened_plasma_energy_over_polarisations_eV": 1.83, "polarisation_of_plasmon_and_onset": "across c", "lowest_plasmon_eV": 13.08, "interband_onset_eV": null, "reflectance_percent": {"450 nm": 55, "550 nm": 59, "633 nm": 61, "650 nm": 62}, "permittivity_at_633_nm": {"ε1": -0.63, "ε2": 31}, "dip_in_reflectance": {"wavelength_nm": 460, "reflectance_percent": 55}, "interband_ε2": {"0.5 eV": 25, "0.75 eV": 18, "1 eV": 43, "1.25 eV": 47, "1.5 eV": 56, "2 eV": 30, "3 eV": 24, "5 eV": 6.7}, "plasmonic_quality_−ε1/ε2_at_633_nm": 0.02, "colour_CIELAB": {"L*": 81, "a*": 1, "b*": 3, "C*": 3}, "sunlight_absorbed_by_an_opaque_piece_percent": 39, "daylight_through_a_10_nm_film_percent": 15, "width_of_hyperbolic_range_eV": 0.0, "absorption_of_a_small_sphere_in_water_um2_per_um3": {"400 to 700 nm": 10, "700 to 1350 nm": 2.3}, "mean_interband_ε2_from_800_to_2500_nm": 38}, "structure": {"cell": {"a": 2.993, "c": 7.957}, "sites": [["Cr", "2a", 0, 0, 0], ["Fe", "2a", 0, 0, 0.3338], ["Ni", "2a", 0, 0, 0.6663]], "relaxed_in": "r²SCAN", "starting_structure": "a calculated one from the Alexandria database"}, "ground_state": {"method": "r²SCAN", "program": "dft", "energy_above_hull_meV_per_atom": 214, "magnetic_order": "ferrimagnetic"}, "notes_on_the_results": {"notes": ["The free electrons' plasma energy is 2.13 eV (2.3 across c and 1.8 along c). The plasmon is given for light polarised across c, where the crystal conducts best. That polarisation's ε₁ first rises through zero at 0.28 eV, but with an ε₂ of 42 that is too damped to count as a plasmon. The lowest zero that is sharp, or has little loss, is the plasmon at 13.08 eV.", "Up to 8 eV, the mean ε₂ of the transitions between bands has a local peak of 62 at 1.4 eV. For light polarised across c, the ε₂ of the transitions between bands is already over 1 at 0.3 eV, the lowest energy that is looked at, so no onset is given. A clear window, in which it stays under 1 just above the plasmon, is looked for only where the plasmon lies under 5 eV.", "At 633 nm, by axis, ε is −4.0 + 30i across c and 6.1 + 34i along c. Depending on the polarisation, it reflects 62% across c and 59% along c, a contrast of 3 points.", "The absorption of a small sphere of it in water has no strong, clear peak between 0.5 and 5 eV, but rises to 74 μm² per μm³ by 5 eV. The sphere's plasmon needs ε₁ near −3.5 and a small ε₂.", "From 1.58 eV to 2.31 eV, ε₁ is negative for one polarisation and positive for another, and that is the widest of several such stretches. But to count as hyperbolic it has to be larger in size than ε₂ in both, and no such range is 0.05 eV wide. Within that stretch it comes nearest at 1.76 eV, where ε is −5.9 + 38i across c and 9.6 + 40i along c.", "The remaining notes are on the crystal's structure and ground state.", "The crystal's relaxation moved far from the starting structure."]}, "run_times": {"this_property": ["r²SCAN single point with independent-particle optics (3 atoms, 6,561 k-points, 53 bands, k·p interpolation between the k-points, spin-polarised): 4.5 min on 4 vCPUs (Intel Xeon)."]}}